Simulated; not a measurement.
{"formula": "Ba2RhIrSi2", "space_group": "P-4m2", "property": "orbital make-up of the electronic states", "method": {"name": "r²SCAN+rVV10, with Löwdin's projections of the states", "program": "our DFT code", "known_error": "In our tests on 61 crystals, our DFT code and VASP agreed within 0.05 eV on a centre and 1 point on a share nine times in ten, but another choice of orbitals often changes a share by 10 to 60% of itself, and typically moves a centre by 0.1 eV, or by 0.3 for an early metal's d and 0.7 for a metal's p."}, "notes": ["Our DFT code projects the states on free atoms' orbitals, made orthogonal by Löwdin's method, and our own script averages over energy, so counts and shares are approximate.", "The values leave out spin–orbit coupling."], "caution": "The crystal's structure or ground state is in some doubt; see the notes after the results.", "structure": {"cell": {"a": 4.105, "c": 9.814}, "sites": [["Ba", "2g", 0, 0.5, 0.2941], ["Rh", "1a", 0, 0, 0], ["Ir", "1b", 0.5, 0.5, 0], ["Si", "2g", 0, 0.5, 0.8779]], "relaxed_in": "r²SCAN+rVV10", "starting_structure": "a calculated one from the Open Quantum Materials Database"}, "values": {"filled_shells": null, "shares_at_the_fermi_level_percent": null}, "ground_state": {"method": "r²SCAN+rVV10", "program": "our DFT code", "energy_above_hull_meV_per_atom": 0, "magnetic_order": "ferromagnetic", "kind_of_order_is_decided_in_this_method": false}, "notes_on_the_results": {"notes": ["A run for this analysis departs from the ground state's: a moment differs by 0.70 μB. So one of the two isn't converged, or they are in different states. For that reason its figures, which follow, don't count as the crystal's values. Filled states per atom, of the shells that this analysis covers, with their centre, and in brackets their mean energies around the 10% and the 90% mark: Ba 5p, 6.0 electrons at −13.92 eV (−14.22 to −13.56); Rh 4d, 8.4 electrons at −3.14 eV (−5.54 to −1.42); Ir 5d, 8.2 electrons at −3.36 eV (−5.79 to −1.39); Si 3p, 3.1 electrons at −3.18 eV (−6.19 to −0.66). Energies are from the Fermi level, and states are counted down to −12 eV, or −17 for Ba 5p and Si 3p. A shell may have gaps between its marks, and a little weight in a distant band can pull either one far out.", "A run for this analysis departs from the ground state's: a moment differs by 0.70 μB. So one of the two isn't converged, or they are in different states. For that reason its figures, which follow, don't count as the crystal's values. States at the Fermi level, per eV and per atom of each element: Ba 5d 0.618, Rh 4d 0.166, Ir 5d 0.175 and Si 3p 0.167. So the states there are 50% Ba 5d, 7% Rh 4d, 7% Ir 5d, 13% Si 3p and 23% in other orbitals. The d shell of Ba is wide enough to take in part of its neighbours' states, so its share can be too high. All the states, of both spins, per eV and atom: 0.415 at the Fermi level. Below it they average 0.840 over 0.3 eV and 0.547 over 1.5 eV, and above it 0.392 and 0.564. Averaged over about 0.1 eV, the curve that gives those means has 0.724 at its own Fermi level, so the figures at the Fermi level depend much on how the states are smeared and sampled. Within 1.5 eV of the Fermi level, and averaged over about 0.1 eV, that density is highest (1.04) at +1.05 eV. It is lowest (0.26) at −0.50 eV.", "The remaining notes are on the crystal's structure and ground state.", "The magnetic order is undecided, since a rougher run with opposed spins, which are slight within the atomic spheres, ended near or below parallel spins and wasn't followed up. DFT often gives a metal weak moments that the real one lacks, so this one's may not be real.", "The moments vanish in a run with spin–orbit coupling, so the magnetic order that is given may exist only without it."]}, "run_times": {"this_property": ["Our DFT code, r²SCAN+rVV10 single point with density of states, 8 runs (6 atoms, 1,792-point k-mesh for the density of states, spin-polarised): from 48 s (324 k-points) to 2.0 min (1,014 k-points) on 16 vCPUs (AMD EPYC), summing to 11 min.", "Of these, the runs added for the analysis of the shells (methods run: r²SCAN+rVV10) used 90 vCPU-minutes.", "Of these, the runs added for the analysis of the Fermi level (methods run: r²SCAN+rVV10) used 90 vCPU-minutes.", "A calculation may also rest on runs that weren't added for it."]}}